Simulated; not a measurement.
{"formula": "YCu2O4", "space_group": "C2/c", "property": "vacancy", "of": {"defect": "Cu vacancy", "charge": 0}, "method": {"name": "r²SCAN supercell, relaxed in a fixed cell", "program": "dft", "known_error": "In 25 pure metals the vacancy's energy was 0.3 eV from the measured one on average and up to 1.1 eV off, and five vacancies other than O's in compounds with a gap were 0.2 to 1.1 eV too low; no alloy or metallic compound was checked, and of magnetic compounds only two oxides, whose O vacancies were 0.3 and 0.9 eV too high."}, "notes": ["Only the neutral defect was calculated, though in a crystal with a gap a charged one may cost less.", "An element's sites are numbered in the order in which the structure lists them.", "The remaining notes are on the crystal's structure and ground state.", "r²SCAN can choose the wrong magnetic order, or give one to a crystal that really has none."], "caution": "The crystal's structure or ground state is in some doubt; see the notes after the results.", "values": {"formation_energy_with_its_atom_put_in_its_element_eV": null, "element_as": null, "change_of_net_moment_muB": null}, "structure": {"cell": {"a": 7.843, "b": 9.561, "c": 5.599, "beta": 133.68}, "sites": [["Y", "4e", 0, 0.3752, 0.25], ["Cu", "4a", 0, 0, 0], ["Cu", "4c", 0.25, 0.25, 0], ["O", "8f", 0.154, 0.1786, 0.1954], ["O", "8f", 0.2106, 0.425, 0.0995]], "relaxed_in": "r²SCAN", "starting_structure": "a calculated one from the Materials Project"}, "ground_state": {"method": "r²SCAN", "program": "dft", "energy_above_hull_meV_per_atom": 0, "magnetic_order": "antiferromagnetic"}, "notes_on_the_results": {"notes": ["Its energy isn't settled. It changes the moments of atoms over 5.0 Å away by up to 0.6 μB, so the supercell has left the crystal's magnetic state. In a supercell of 84 atoms that repeats every 10.1 Å, the calculation gave 3.16 eV for the vacancy on Cu1, against fcc Cu (space group Fm-3m). The cell's net moment changed by 1.00 μB. A lone vacancy's energy in this crystal may be very different, so nothing here counts as a value. A learned potential (PET-OMat) gave DFT its first guess. Six further starting structures for DFT had a new bond between two of the vacancy's anions. Those gave no clearly lower form.", "The remaining notes are on the crystal's structure and ground state.", "Without a U, the gap in r²SCAN of a compound with moments on an open d shell can be several times too narrow."]}, "run_times": {"this_property": ["The learned potential PET-OMat, relaxations of a supercell with a vacancy (83 atoms, 2 defect positions): 49 s on 16 vCPUs (AMD EPYC).", "r²SCAN relaxation in a fixed cell, 11 runs (12 k-points, spin-polarised): from 70 s (84 atoms, 6 steps) to 5.4 min (83 atoms, 8 steps) on 16 vCPUs (AMD EPYC), summing to 32 min.", "r²SCAN single point, 12 runs (83 atoms, spin-polarised): from 44 s (12 k-points) to 2.6 min (48 k-points) on 16 vCPUs (AMD EPYC), summing to 16 min.", "r²SCAN single point, 2 runs (14 atoms, spin-polarised): 20 s (72 k-points) and 1.9 min (288 k-points) on 4 vCPUs (Intel Xeon).", "Together these used 13 vCPU-hours.", "Its runs, timed or not, include those on the perfect crystal, but not any shared ones behind its element's energy."]}}